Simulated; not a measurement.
{"formula": "C14H13N2O6V", "space_group": "P-1", "property": "relaxed structure and formation energy", "method": {"name": "r²SCAN+rVV10", "program": "dft", "known_error": "On molecular and organic crystals with hydrogen in our tests, none with a Hubbard U, it put 14 formation energies 0.1 eV per atom below their measured enthalpies, and made volumes 5% too small, on average. Its competing phases and elements may have used any of our builds. Put on one zero, their energies agreed within 0.13 meV per atom in nine of ten, but about one magnetic run in fifty ended in another state."}, "notes": ["The hull is built from a list of measured and predicted phases of these elements, in the same method. Most of those were relaxed by a learned potential and then loosely by DFT, which in a few left the potential's cell as it was.", "In our tests the cohesive energies of 22 transition metals missed by 0.4 eV per atom on average, and a compound carries its elements' errors in proportion.", "The formation energy leaves out zero-point energy, which matters with so much hydrogen.", "The cohesive energy is relative to free atoms, and not to free molecules.", "An organic compound can lie far above the hull and still keep, since its bonds change only over high barriers.", "The groups are judged by their atoms' distances, and leave out bonds to metals.", "A label such as N1 counts that element's sites, in the structure's order.", "The formation energy is relative to N₂ molecules, H₂ molecules, bcc V, graphite and O₂ molecules.", "Our list of phases has no other structure of this formula, so none was compared."], "caution": "Some of these results are doubtful; see the notes after them.", "values": {"formation_energy_eV_per_atom": -0.376, "energy_above_hull_meV_per_atom": 282, "cohesive_energy_eV_per_atom": 5.1, "band_gap_eV": 1.32, "gap_is_direct": false, "least_direct_gap_eV": 1.33, "density_g_per_cm3": 1.74, "volume_Å3_per_atom": 9.46, "magnetic_order": "none", "covalent_groups_of_non_metals_per_formula_unit": {"C13H10N2O4": 1, "CH3O": 1}, "dimensions_of_bonding": 0, "is_polar": false, "nearest_neighbours_Å": {"H–C": 1.08, "C–O": 1.3, "N–C": 1.3, "C–C": 1.37, "V–O": 1.59}, "neighbours": {"N1": "1 C at 1.31 Å and 1 N at 1.37 Å (C–N–N 108°)", "N2": "1 C at 1.30 Å, 1 N at 1.37 Å (C–N–N 116°) and 1 V at 2.10 Å", "H1, H2, H3, H4, H5, H6, H7, H8, H9, H10, H11, H12 and H13": "1 C at 1.08 to 1.10 Å", "V": "4 O (1 at 1.59 and 3 at 1.80 to 1.93 Å) and 1 N at 2.10 Å [VO₄N square pyramid; 1 more O at 2.59 Å]", "C1": "1 O at 1.30 Å, 1 N at 1.31 Å and 1 C at 1.43 Å", "C2, C5 and C8": "1 O at 1.32 to 1.36 Å and 2 C at 1.37 to 1.43 Å", "C3": "1 H at 1.08 Å, 1 O at 1.35 Å and 1 C at 1.37 Å (O–C–C 110°)", "C4": "1 H at 1.09 Å, 1 N at 1.30 Å and 1 C at 1.43 Å (N–C–C 124°)", "C6 and C11": "3 H at 1.09 to 1.10 Å and 1 O at 1.42 to 1.43 Å", "C7": "3 C (2 at 1.41 and 1 at 1.43 Å)", "C9, C10, C12, C13 and C14": "1 H at 1.08 Å and 2 C at 1.37 to 1.42 Å (C–C–C 106 to 121°)", "O1, O3 and O4": "1 C at 1.30 to 1.42 Å and 1 V at 1.80 to 1.93 Å (C–O–V 118 to 138°)", "O2 and O5": "2 C at 1.35 to 1.43 Å (107 to 118° apart)", "O6": "1 V at 1.59 Å"}, "shortest_distances_of_other_pairs_Å": {"V–V": 3.52}, "lowest_mixture_of_other_formulas": [{"formula": "C", "share_of_atoms": 0.38}, {"formula": "NH3·H2O", "space_group": "Pbca", "share_of_atoms": 0.259, "formation_energy_eV_per_atom": -0.675}, {"formula": "(NH4)2CO3·H2O", "space_group": "Pnma", "share_of_atoms": 0.157, "formation_energy_eV_per_atom": -0.855, "structure_is_from": "OQMD"}, {"formula": "H2O", "space_group": "R-3", "share_of_atoms": 0.111, "formation_energy_eV_per_atom": -1.067, "structure_is_from": "the Materials Project"}, {"formula": "V3O5(OH)", "space_group": "P2_1/c", "share_of_atoms": 0.093, "formation_energy_eV_per_atom": -2.485, "structure_is_by_analogy": true}], "energy_above_that_mixture_meV_per_atom": 282}, "structure": {"cell": {"a": 7.452, "b": 9.774, "c": 9.606, "alpha": 94.67, "beta": 99.75, "gamma": 96.89}, "sites": [["N", "2i", 0.0292, 0.1936, 0.3555], ["N", "2i", 0.0603, 0.0595, 0.3284], ["H", "2i", 0.1269, 0.3872, 0.0432], ["H", "2i", 0.1284, 0.3522, 0.569], ["H", "2i", 0.1998, 0.387, 0.23], ["H", "2i", 0.2425, 0.0853, 0.5164], ["H", "2i", 0.3416, 0.6384, 0.9466], ["H", "2i", 0.3558, 0.3734, 0.8278], ["H", "2i", 0.3612, 0.4462, 0.1236], ["H", "2i", 0.3638, 0.1525, 0.2206], ["H", "2i", 0.3867, -0.0143, 0.1412], ["H", "2i", 0.4128, 0.9159, 0.6139], ["H", "2i", 0.4178, 0.5264, 0.3748], ["H", "2i", 0.4477, 0.1361, 0.0575], ["H", "2i", 0.5299, 0.6882, 0.5902], ["V", "2i", 0.1001, 0.0525, 0.8563], ["C", "2i", 0.0953, 0.7786, 0.7484], ["C", "2i", 0.1579, 0.6454, 0.7462], ["C", "2i", 0.1678, 0.4359, 0.6535], ["C", "2i", 0.1814, 0.0149, 0.4219], ["C", "2i", 0.1786, 0.7905, 0.2833], ["C", "2i", 0.2179, 0.4413, 0.1373], ["C", "2i", 0.2407, 0.8819, 0.4078], ["C", "2i", 0.2399, 0.6594, 0.2726], ["C", "2i", 0.2747, 0.5881, 0.8437], ["C", "2i", 0.2807, 0.452, 0.7831], ["C", "2i", 0.3519, 0.0886, 0.1198], ["C", "2i", 0.3676, 0.8438, 0.519], ["C", "2i", 0.3665, 0.625, 0.3834], ["C", "2i", 0.4305, 0.7175, 0.5057], ["O", "2i", 0.0656, 0.8257, 0.1748], ["O", "2i", 0.0915, 0.5527, 0.6304], ["O", "2i", 0.1655, 0.8678, 0.8579], ["O", "2i", 0.1681, 0.0772, 0.0467], ["O", "2i", 0.1662, 0.5769, 0.1518], ["O", "2i", 0.2693, 0.1205, 0.7936]], "relaxed_in": "r²SCAN+rVV10", "before_relaxation": {"source": "a measured one from the Crystallography Open Database", "space_group": "P-1", "cell": {"a": 7.582, "b": 9.952, "c": 10.098, "alpha": 96.48, "beta": 102.55, "gamma": 95.13}, "sites": [["N", "2i", 0.0317, 0.1971, 0.3555], ["N", "2i", 0.066, 0.0628, 0.3264], ["H", "2i", 0.1403, 0.4015, 0.0558], ["H", "2i", 0.1481, 0.3577, 0.5951], ["H", "2i", 0.1967, 0.4107, 0.2157], ["H", "2i", 0.2312, 0.0769, 0.5009], ["H", "2i", 0.3273, 0.6283, 0.9296], ["H", "2i", 0.3419, 0.3881, 0.8226], ["H", "2i", 0.3433, 0.4471, 0.1332], ["H", "2i", 0.3584, 0.1437, 0.2065], ["H", "2i", 0.3896, 0.005, 0.1299], ["H", "2i", 0.391, 0.9017, 0.603], ["H", "2i", 0.3994, 0.5441, 0.3818], ["H", "2i", 0.4196, 0.1403, 0.0677], ["H", "2i", 0.4919, 0.6924, 0.5833], ["V", "2i", 0.0846, 0.0456, 0.8613], ["C", "2i", 0.0897, 0.7765, 0.7484], ["C", "2i", 0.1566, 0.6439, 0.7474], ["C", "2i", 0.168, 0.4371, 0.657], ["C", "2i", 0.182, 0.0186, 0.42], ["C", "2i", 0.1872, 0.7976, 0.2834], ["C", "2i", 0.2186, 0.4509, 0.1378], ["C", "2i", 0.2405, 0.8854, 0.4078], ["C", "2i", 0.2463, 0.6671, 0.2743], ["C", "2i", 0.2674, 0.5874, 0.8421], ["C", "2i", 0.2751, 0.4528, 0.7822], ["C", "2i", 0.3475, 0.092, 0.1183], ["C", "2i", 0.3552, 0.8439, 0.5205], ["C", "2i", 0.3593, 0.6298, 0.3871], ["C", "2i", 0.4139, 0.7188, 0.5088], ["O", "2i", 0.0846, 0.8365, 0.1721], ["O", "2i", 0.0915, 0.553, 0.6316], ["O", "2i", 0.1572, 0.8639, 0.8583], ["O", "2i", 0.1624, 0.0729, 0.0457], ["O", "2i", 0.1826, 0.5883, 0.1506], ["O", "2i", 0.2463, 0.1135, 0.8072]]}}, "measured": ["Measured at an unlisted temperature: a = 7.582 Å, b = 9.952 Å, c = 10.098 Å, α = 96.48°, β = 102.55° and γ = 95.13° (Zeitschrift für Kristallographie - New Crystal Structures 224, 177, 2009; COD 8102402). The relaxed volume is 7.2% smaller. In the measured cell, the relaxed fractional coordinates put every atom within 0.29 Å of its measured place."], "notes_on_the_results": {"notes": ["DFT reaches this structure both by itself and after a learned potential has taken the relaxation's first steps. No distortion of lower symmetry was looked for, except any that an order of spins or orbitals brings, so the crystal may be unstable against one.", "Its volume ends 7% smaller than in the measured structure from which it began. The calculation leaves out thermal and zero-point expansion.", "The strongest bonds, judged by their lengths, form separate VC₁₄O₆N₂H₁₃ groups, and the shortest contact between those is H–H at 2.22 Å. Between atoms other than H it is V–O at 2.59 Å.", "No moments survive from a start with parallel spins.", "The band gap is indirect, from a point near k = (−0.33, 0.09, 0.13) to a point near k = (0.17, −0.08, 0.13). At their nearest, the two edges' k-points lie 0.21 Å⁻¹ apart. The least direct gap lies at a point near k = (−0.3, 0.08, 0.04). Here k is in the reciprocal axes of the conventional cell.", "In our tests on crystals of molecules, so narrow a gap in r²SCAN+rVV10 was typically 25 to 40% narrower than HSE06's."]}, "run_times": {"relaxation_and_ground_state": ["The learned potential PET-OMat, first guess at the structure, which DFT may not use (72 atoms): 41 s on 4 vCPUs (AMD EPYC).", "r²SCAN+rVV10 single point, 2 runs (72 atoms, 18 k-points, spin-polarised): 18 to 21 s each on 16 vCPUs (AMD EPYC).", "r²SCAN+rVV10 relaxation, 5 runs (72 atoms): from 9 s (12 k-points, 2 steps) to 59 s (24 k-points, 16 steps) on 16 vCPUs, summing to 2.9 min.", "r²SCAN+rVV10 single point with band energies, 3 runs (72 atoms, 18 k-points): from 9 s (bands at 15 k-points) to 28 s (bands at 96 k-points) on 16 vCPUs (AMD EPYC), summing to 56 s.", "Together these used 74 vCPU-minutes."]}}